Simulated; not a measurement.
{"formula": "RbSrSbCl6", "space_group": "P312", "property": "electric field gradients and quadrupole couplings", "method": {"name": "r²SCAN+rVV10", "program": "dft", "known_error": "In our tests on 74 crystals, 83 quadrupole couplings of various elements lay typically 10% from the measured ones, and within 25% four times in five, though small ones can be far off."}, "notes": ["The gradients are for atoms at rest. Vzz is the tensor's principal value of largest size. A coupling is the size of eQVzz/h, for the isotope's tabulated quadrupole moment Q (Stone, IAEA, INDC(NDS)-0833, 2021).", "Spin–orbit coupling is left out, which can move the gradients at and beside Sb. In our tests it moved some heavy elements' by next to nothing, and Bi's in Bi₂Se₃ by over half.", "The remaining notes are on the crystal's structure and ground state.", "The gap of a halide in r²SCAN+rVV10 is typically 25 to 35% too narrow, by our tests.", "With spin–orbit coupling a gap in r²SCAN+rVV10 is usually too narrow, so it needn't be nearer the real one than the gap without."], "structure": {"cell": {"a": 7.294, "c": 6.647}, "sites": [["Rb", "1a", 0, 0, 0], ["Sr", "1d", "1/3", "2/3", 0.5], ["Sb", "1f", "2/3", "1/3", 0.5], ["Cl", "6l", 0.382, 0.0225, 0.7311]], "relaxed_in": "r²SCAN+rVV10", "starting_structure": "a calculated one from the Alexandria database"}, "values": {"sites": {"Rb": {"Vzz_1e21_V_per_m2": 0.37, "asymmetry": 0.0, "isotope": "87Rb", "quadrupole_coupling_size_MHz": 1.19, "highest_NQR_line_MHz": 0.597}, "Sr": {"Vzz_1e21_V_per_m2": 2.44, "asymmetry": 0.0, "isotope": "87Sr", "quadrupole_coupling_size_MHz": 18.0, "highest_NQR_line_MHz": 2.99}, "Sb": {"Vzz_1e21_V_per_m2": 0.24, "asymmetry": 0.0, "isotope": "121Sb", "quadrupole_coupling_size_MHz": 3.16, "highest_NQR_line_MHz": 0.948}, "Cl": {"Vzz_1e21_V_per_m2": 9.88, "asymmetry": 0.28, "Vzz_axis": "towards a neighbouring Sb", "isotope": "35Cl", "quadrupole_coupling_size_MHz": 19.5, "highest_NQR_line_MHz": 9.89}}}, "ground_state": {"method": "r²SCAN+rVV10", "program": "dft", "energy_above_hull_meV_per_atom": 70, "magnetic_order": "none"}, "notes_on_the_results": {"notes": ["By Löwdin's projections, Cl's p orbital along the axis of Vzz holds 1.71 electrons, and the two across it 1.90 each on average. These counts move charge from anions to cations, so they compare only between sites with like neighbours, and to about 0.03 electron. In our tests an imbalance of under 0.2 electron followed the gradient poorly."]}, "run_times": {"this_property": ["r²SCAN+rVV10 single point with electric field gradients (9 atoms, 150 k-points): 29 s on 4 vCPUs (Intel Xeon).", "r²SCAN+rVV10 single point (9 atoms, 150 k-points): 34 s on 4 vCPUs (Intel Xeon).", "Together these used 4.2 vCPU-minutes."]}}